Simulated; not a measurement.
{"formula": "NiMnCr2O6", "space_group": "R3", "property": "refractive index and optical absorption", "method": {"name": "r²SCAN+U by independent particles, moved to HSE06's gap, without excitons, local fields, phonons or spin–orbit coupling", "program": "dft", "known_error": "We have no test on magnets, and in our tests on 54 other crystals with direct gaps over 1.2 eV, it missed the refractive index measured below the gap by 3% on average."}, "notes": ["In a magnet one shift for all transitions is crude, and those within an ion's own shell, which colour many such crystals, are missing.", "The onsets share the error of HSE06's gap. In our tests on 44 magnetic insulators of 3d metals, HSE06 missed the measured gap, mostly an edge of absorption, by 0.7 eV on average, and was usually too wide.", "Coordinates of k are in the reciprocal axes of the conventional cell.", "The remaining notes are on the crystal's structure and ground state.", "In our tests on oxides, the gap in r²SCAN with a U missed measured ones by 0.5 eV on average, and was about as often too wide as too narrow.", "r²SCAN+U can choose the wrong magnetic order, or give one to a crystal that really has none."], "values": {"refractive_index_at_long_wavelengths": 2.44, "electronic_permittivity": 5.97, "refractive_index_at_589_nm": 2.62, "refractive_index_at_589_nm_by_polarisation": {"across c": 2.61, "along c": 2.63}, "birefringence_at_long_wavelengths": 0.01, "birefringence_at_589_nm": 0.014, "abbe_number": 8.4, "onset_of_direct_absorption_at_1_per_μm_eV": 2.99, "onset_above_band_gap_eV": 0.04, "onset_of_direct_absorption_at_10_per_μm_eV": 3.08, "direct_absorption_at_589_nm_per_μm": 0, "efficiency_of_an_ideal_solar_cell_0.5_μm_thick_by_direct_absorption_percent": 4.6}, "structure": {"cell": {"a": 4.967, "c": 13.511}, "sites": [["Ni", "3a", 0, 0, 0], ["Mn", "3a", 0, 0, 0.4914], ["Cr", "3a", 0, 0, 0.2943], ["Cr", "3a", 0, 0, 0.7985], ["O", "9b", 0.0098, 0.2988, 0.3969], ["O", "9b", 0.0235, 0.6753, 0.5582]], "relaxed_in": "r²SCAN+U (U = 2.4 eV on Ni, 1.7 eV on Mn and 1 eV on Cr)", "starting_structure": "a calculated one from the Alexandria database"}, "ground_state": {"method": "r²SCAN+U", "program": "dft", "energy_above_hull_meV_per_atom": 9, "magnetic_order": "ferrimagnetic"}, "notes_on_the_results": {"notes": ["Every transition is moved up by 1.27 eV, which makes the least direct gap 2.99 eV, as in HSE06. The band gap in HSE06 is 2.95 eV, and without phonons nothing is absorbed between the two.", "The transition across r²SCAN+U's least direct gap, at the zone-boundary point k = (0, 0.5, 1), is weak: its Kane energy 2|p|²/m is 0.13 eV, as a mean over polarisations (0.14 across c and 0.09 along c). The first transition at that point whose mean Kane energy is 1 eV or more lies 2.82 eV higher. But absorption is strong just above that gap, so the transition across the least direct gap doesn't describe the edge.", "Up to 10 eV, the mean ε₂, smoothed, has peaks of 6.4 at 3.3 eV, 6.6 at 5.0 eV, 6.5 at 5.9 eV and 6.6 at 7.0 eV.", "Sunlight (AM1.5G) offers 2.2 mA/cm² above the band gap of 2.95 eV, of which a film 500 nm thick on a mirror, with no reflection at its front, absorbs 1.9. With only the radiative loss of a perfect absorber with that gap, a film's efficiency would be 4.6%."]}, "run_times": {"this_property": ["HSE06 single point with band energies (10 atoms, 81 k-points, bands at 6 k-points, spin-polarised): 38 s on 16 vCPUs (AMD EPYC).", "r²SCAN+U single point with independent-particle optics, 2 runs (10 atoms, 432 k-points, spin-polarised): 2.2 min (1 k-point for the optics, 34 empty bands) and 16 min (45 empty bands) on 4 vCPUs (AMD EPYC).", "Together these used 83 vCPU-minutes."]}}